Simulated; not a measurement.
{"formula": "La5B2N6", "space_group": "C2/m", "property": "plasma frequency and Fermi velocity", "method": {"name": "r²SCAN", "program": "The DFT code and BoltzTraP2 26.3.1", "known_error": "In our tests on 28 metals, its plasma frequencies missed the measured ones by 13% in the median and were mostly too high, most of all in the magnets Fe and FeSn, at 1.7 and 2.6 times the measured."}, "notes": ["BoltzTraP2 interpolated the bands from 314 irreducible k-points. The sums over the Fermi surface are at 300 K, without spin–orbit coupling. The plasma frequency is Drude's, unscreened. All electrons are taken to have one mean free path λ, which isn't calculated. Correlations that make electrons heavier are left out."], "values": {"plasma_frequency_eV": 1.92, "rms_fermi_velocity_1e5_m_per_s": 4.87, "resistivity_times_mean_free_path_1e-16_ohm_m2": 66.0, "lowest_plasma_frequency_eV": 1.11, "highest_plasma_frequency_eV": 2.62, "resistivity_times_mean_free_path_along_best_axis_1e-16_ohm_m2": 35.5, "resistivity_times_mean_free_path_along_worst_axis_1e-16_ohm_m2": 179}, "structure": {"cell": {"a": 12.56, "b": 3.699, "c": 9.051, "beta": 105.55}, "sites": [["La", "2a", 0, 0, 0], ["La", "4i", 0.3083, 0, 0.1816], ["La", "4i", 0.3751, 0, 0.6256], ["B", "4i", 0.0546, 0, 0.5889], ["N", "4i", 0.0257, 0, 0.7364], ["N", "4i", 0.1707, 0, 0.5825], ["N", "4i", 0.3438, 0, 0.922]], "relaxed_in": "r²SCAN", "starting_structure": "a measured one from the Crystallography Open Database"}, "ground_state": {"method": "r²SCAN", "program": "dft", "energy_above_hull_meV_per_atom": 0, "magnetic_order": "none"}, "notes_on_the_results": {"notes": ["The plasma frequency is 2.62 eV along b, 1.71 at 5° from a and 1.11 at 5° from the normal to the ab plane, with a root mean square of 1.92.", "The resistivity times λ is 35.5 × 10⁻¹⁶ Ω m² along b, 85.1 at 7° from a and 179 at 7° from the normal to the ab plane, with a harmonic mean of 66.0."]}, "run_times": {"this_property": ["r²SCAN single point with band energies, 3 runs (13 atoms, 225 k-points): from 10 s (bands at 314 k-points) to 22 s (bands at 320 k-points) on 16 vCPUs (AMD EPYC), summing to 47 s.", "BoltzTraP2, band interpolation and Boltzmann transport, 2 runs (13 atoms, 1 band): 3 s (111 irreducible k-points) and 3 s (314 irreducible k-points) on 4 vCPUs (Intel Xeon).", "Together these used 13 vCPU-minutes."]}}